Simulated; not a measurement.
{"formula": "La4CuSi3", "space_group": "Pmm2", "property": "plasma frequency and Fermi velocity", "method": {"name": "r²SCAN", "program": "The DFT code and BoltzTraP2 26.3.1", "known_error": "In our tests on 28 metals, its plasma frequencies missed the measured ones by 13% in the median and were mostly too high, most of all in the magnets Fe and FeSn, at 1.7 and 2.6 times the measured."}, "notes": ["BoltzTraP2 interpolated the bands from 448 irreducible k-points. The sums over the Fermi surface are at 300 K, without spin–orbit coupling. The plasma frequency is Drude's, unscreened. All electrons are taken to have one mean free path λ, which isn't calculated. Correlations that make electrons heavier are left out.", "These are the figures of the magnetic order that is given, and can change much with that order.", "The remaining notes are on the crystal's structure and ground state.", "r²SCAN can give a metal moments that are too large, or that the real one lacks, and can choose the wrong order."], "caution": "The crystal's structure or ground state is in some doubt; see the notes after the results.", "structure": {"cell": {"a": 4.094, "b": 4.453, "c": 11.413}, "sites": [["La", "1a", 0, 0, 0], ["La", "1b", 0, 0.5, 0.5003], ["La", "1c", 0.5, 0, 0.2859], ["La", "1d", 0.5, 0.5, 0.7831], ["Cu", "1a", 0, 0, 0.6924], ["Si", "1b", 0, 0.5, 0.2073], ["Si", "1c", 0.5, 0, 0.5783], ["Si", "1d", 0.5, 0.5, 0.0781]], "relaxed_in": "r²SCAN", "starting_structure": "a calculated one from the Alexandria database"}, "values": {"plasma_frequency_eV": 1.92, "rms_fermi_velocity_1e5_m_per_s": 2.4, "resistivity_times_mean_free_path_1e-16_ohm_m2": 36.0, "lowest_plasma_frequency_eV": 1.13, "highest_plasma_frequency_eV": 2.66, "resistivity_times_mean_free_path_along_best_axis_1e-16_ohm_m2": 20.5, "resistivity_times_mean_free_path_along_worst_axis_1e-16_ohm_m2": 98.3, "spin_polarisation_of_current_percent": 33}, "ground_state": {"method": "r²SCAN", "program": "dft", "energy_above_hull_meV_per_atom": 61, "magnetic_order": "ferrimagnetic", "kind_of_order_is_decided_in_this_method": false}, "notes_on_the_results": {"notes": ["The plasma frequency is 2.66 eV along a, 1.65 along b and 1.13 along c, with a root mean square of 1.92.", "The resistivity times λ is 20.5 × 10⁻¹⁶ Ω m² along a, 41.2 along b and 98.3 along c, with a harmonic mean of 36.0.", "The mean plasma frequency is 1.57 eV for the spin of the positive moments and 1.11 eV for the spin of the negative moments, which add in squares. In these sums the two spins have 0.44 and 0.20 states per eV and atom, with root-mean-square velocities of 2.37 and 2.46 × 10⁵ m/s. With one relaxation time, the current's spin polarisation is 33%, in favour of the spin of the positive moments.", "The remaining notes are on the crystal's structure and ground state.", "The magnetic order is undecided, since the lowest states are too close to rank with confidence."]}, "run_times": {"this_property": ["r²SCAN single point with band energies, 5 runs (8 atoms, 480 k-points, spin-polarised): from 36 s (bands at 72 k-points) to 65 s (bands at 448 k-points) on 16 vCPUs (AMD EPYC), summing to 4.3 min.", "BoltzTraP2, band interpolation and Boltzmann transport, 3 runs (8 atoms, 11 bands): from 4 s (72 irreducible k-points) to 5 s (448 irreducible k-points) on 4 vCPUs (AMD EPYC), summing to 13 s.", "Together these used 70 vCPU-minutes."]}}